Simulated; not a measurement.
{"film": "amorphous In–Zn oxide (In:Zn = 1:1)", "defect": "an oxygen vacancy", "method": "Plane-wave PAW DFT in VASP 6.6.1, with the potentials In_d, Ga_d_GW, Zn, O and H, at 450 eV, in a periodic amorphous cell of about 72 metal atoms, made self-consistent at the one k-point (¼, ¼, ¼). Each run begins with a rough one in PBEsol, which in a charged cell gives a BRMIX warning, as it starts from neutral atoms. Every run is a single point at a structure that r²SCAN relaxed in our DFT code, in a cell that a learned potential had quenched. A defect's structure is a minimum from a search about one site. It needn't be the lowest there, nor its charge the stable one. The cell has one defect for about 100 O, and a uniform background cancels any charge. Its O are matched to the perfect film's by the least movement, which also names any vacant site, and a distance from the defect is from the nearest of that site and its H. r²SCAN and LAK are meta-GGAs, and HSE06 is a screened hybrid. A quadrupole coupling, as NMR sees it, is C_Q = eQV_zz/h, where V_zz is the largest principal value in size of the electric field gradient at the nucleus, with the atoms at rest and no spin. η is that tensor's asymmetry, from 0 to 1, and near 1 the sign of C_Q means little. Q is 2.85783 for ²H, −25.58 for ¹⁷O, 772 for ¹¹⁵In, 107 for ⁷¹Ga and 122 for ⁶⁷Zn, in mb (Pyykkö, Mol. Phys. 116, 1328, 2018), the last good to 8%. The cores are frozen, so their polarisation is left out. The atoms described are any H, any hydroxyl's O, the nearest metal to any H on metal and, where electrons are trapped, the nearby metal or pair of metals whose spheres gain most s electrons in r²SCAN. Beside an H, those must also match the metals that hold the electrons in our DFT code. If that leaves no O or no metal, the most changed one is added, which is that within 4 Å whose 1s level the defect moves most, up or down. In, Ga and Zn count as bonded to O within 2.65, 2.35 and 2.5 Å, and to H within 2.45, 2.2 and 2.25, and H to O within 1.3.", "film's_making": "The film is modelled by 7 cubic, periodic and stoichiometric cells of 162 atoms, with no surface and no hydrogen of their own. A learned potential cooled each from a melt, at 10 K/ps from 1,900 to 700 K, at no pressure. 5 more of this film's cells were dropped for beginning to crystallise. r²SCAN relaxed the cells to zero pressure, though a cube keeps a shear stress of about 1 GPa, and aged them: it put a vacancy (neutral, and +2) or a proton at each O, or a hydride beside each metal atom, relaxed, undid that and relaxed again, and kept any form that was over 0.04 eV lower with no O–O or metal–metal bond. A wider search can still find lower ones. A sputtered or ALD film isn't made so, and its structure may differ.", "known_errors": "Against PySCF's r²SCAN with all electrons in 11 small molecules, the gradients at In, Ga and Zn were on average 10 to 12% too small with the usual potentials, and 2 to 4% with semicore ones, which free the next s and p shells. With either they were about 4% too small at O, and 3% too large at H. In four cells of amorphous InGaZnO₄, semicore potentials raised In's by 10%, Ga's by 9% and Zn's by 4%. No value here is corrected for that. In five defects' cells with the usual potentials, a cutoff of 600 eV or four k-points moved an element's in r²SCAN by under 1% on average. No larger cell was tried, and no second code has repeated a film.", "lab_check": "Against seven measured couplings of Zn, Ga and O in crystalline oxides and hydroxides, r²SCAN's median miss was 20%, which misses our bar of 15%, LAK's 20% and HSE06's 18%. r²SCAN's were 20 to 26% too small at three Ga, 43% at the one Zn, and up to 17% too large at three O. With semicore potentials, which we tried afterwards, its median miss was 18%. We found none at In or H, or in a film.", "series": "Quadrupole couplings: oxygen vacancies in amorphous In–Zn oxide (In:Zn = 1:1)", "cell": {"name": "cell 2, site 93", "atoms_with_no_defect": "In36 Zn36 O90", "side_Å": 12.77, "film's_density_g/cm³": 6.32}, "charge": "0", "metals_about_the_vacant_site_in_the_perfect_film": "InZn3", "atoms_within_4_Å_of_the_defect_or_described_below,_by_their_numbers_in_this_cell,_xyz_in_Å": "the vacant site: 0.00 0.00 0.00; In 11: 1.06 -1.26 -0.27; Zn 52: -1.24 0.19 -1.13; Zn 37: 0.86 1.51 0.08; Zn 71: -1.44 -0.95 2.01; O 100: -1.88 -1.61 -1.03; O 88: 0.08 -2.22 1.73; O 148: -0.64 2.67 0.85; O 101: -2.75 0.34 1.03; O 138: 2.00 1.75 1.65; O 96: 2.75 -1.21 0.90; O 120: 2.27 1.71 -1.42; O 145: -0.63 0.54 -3.13; Zn 50: 1.29 0.80 -2.93; O 104: -2.50 1.64 -1.47; O 127: 1.94 -1.01 -2.56; Zn 39: -1.97 1.80 2.11; O 121: -0.86 0.62 3.27; O 151: 1.02 -3.42 -0.67; Zn 56: 3.03 0.12 2.21; Zn 58: -1.89 3.32 -0.59; In 15: -0.99 -3.40 -1.60", "about_this_form": ["In r²SCAN this form's highest filled level lies 0.3 to 0.7 eV under the conduction edge. "], "nuclei": [{"nucleus": "¹⁷O of atom 121", "is": "the most changed O within 4 Å", "neighbours_(and_how_many_O_each_metal_has)": "Zn at 2.00 Å (4 O), Zn at 2.02 Å (4 O), Zn at 2.09 Å (4 O), In at 2.20 Å (6 O)", "from_the_defect_Å": 3.44, "in_the_perfect_film": "Zn at 1.91 Å (4 O), Zn at 1.95 Å (4 O), In at 2.09 Å (6 O)", "moved_from_there_Å": 0.26, "in_the_perfect_film_in_r²SCAN": {"C_Q_MHz": 3.06, "η": 0.5}, "C_Q_MHz": {"r²SCAN": 2.79, "LAK": 2.67, "HSE06": 2.89}, "η": {"r²SCAN": 0.66, "LAK": 0.7, "HSE06": 0.69}}, {"nucleus": "¹¹⁵In of atom 11", "is": "a metal with a share of the trapped electrons", "neighbours": "O at 2.06, 2.20, 2.43 and 2.46 Å; nearest metal Zn at 2.79 Å", "from_the_defect_Å": 1.67, "in_the_perfect_film": "O at 2.03, 2.05, 2.11, 2.26 and 2.40 Å; nearest metal Zn at 3.08 Å", "moved_from_there_Å": 0.37, "s_electrons_gained_in_r²SCAN": 0.11, "in_the_perfect_film_in_r²SCAN": {"C_Q_MHz": 230, "η": 0.28}, "C_Q_MHz": {"r²SCAN": 294, "LAK": -304, "HSE06": -318}, "η": {"r²SCAN": 0.98, "LAK": 0.98, "HSE06": 0.97}}], "other_atoms_within_4_Å": {"columns": "the atom (and its neighbours), its distance from the defect in Å, C_Q in MHz in the perfect film in r²SCAN, the same here in r²SCAN, LAK and HSE06, and η here in r²SCAN", "rows": ["Zn 52 (3 O, was 4 O) 1.69 -21.9 -21.7 -21.6 -22.2 0.50", "Zn 37 (3 O, was 4 O) 1.73 15.8 19.6 19.7 19.5 0.26", "Zn 71 (4 O, was 5 O) 2.64 23.5 22.0 22.5 22.3 0.37", "O 100 (In2Zn, was In2Zn2) 2.68 -1.60 3.90 3.61 4.09 0.04", "O 88 (In2Zn2) 2.81 3.73 4.12 3.92 4.27 0.29", "O 148 (InZn3) 2.87 -2.14 2.46 2.38 2.47 0.51", "O 101 (InZn3) 2.95 2.74 3.01 2.90 3.14 0.90", "O 138 (InZn3) 3.13 -1.75 -1.43 -1.40 -1.49 0.47", "O 96 (InZn2) 3.14 4.43 4.40 4.01 4.61 0.38", "O 120 (In2Zn2) 3.18 -2.45 -2.74 -2.65 -2.80 0.31", "O 145 (InZn3) 3.24 1.54 1.61 1.51 1.75 0.38", "Zn 50 (4 O) 3.31 26.6 25.8 26.4 26.0 0.14", "O 104 (In2Zn2) 3.33 1.47 1.52 1.36 1.65 0.29", "O 127 (In2Zn2) 3.37 3.39 2.58 2.43 2.70 0.70", "Zn 39 (4 O) 3.41 -12.9 -9.2 -9.4 -9.5 0.44", "O 151 (In3Zn) 3.63 -2.89 -2.79 -2.71 -2.92 0.43", "Zn 56 (4 O) 3.75 -13.3 -18.8 -19.1 -19.7 0.64", "Zn 58 (5 O) 3.87 -14.7 -17.2 -17.5 -17.6 0.88", "In 15 (6 O) 3.89 141 -164 -164 -172 0.82"]}, "run_times": ["r²SCAN ground state, with core levels and field gradients, in VASP, 2 runs (161 to 162 atoms): 866 to 1,083 s each on 16 vCPUs (AMD EPYC).", "LAK ground state, with core levels and field gradients, in VASP (161 atoms): 891 s on 16 vCPUs (AMD EPYC).", "HSE06 ground state, with core levels and field gradients, in VASP (161 atoms): 2,294 s on 16 vCPUs (Intel Xeon)."]}